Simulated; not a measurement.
{"formula": "BiCu3S3", "space_group": "P2_12_12_1", "property": "relaxed structure and ground state", "method": {"name": "PBEsol", "program": "VASP 6.6.1", "in_general": "The crystal is relaxed with density functional theory in VASP, a plane-wave PAW code, using PBEsol, a GGA functional, with spin. DFT starts from a learned potential's guess (PET-MAD or PET-OMat) where that lies near the starting structure, and from the starting structure too where the guess goes far. A few collinear magnetic orders are tried wherever a moment survives, and the relaxation keeps the starting symmetry unless such an order lowers it. All this is at 0 K, for perfectly ordered crystals, without zero-point energy, spin–orbit coupling, a Hubbard U or long-range dispersion forces. VASP gives the energies, forces and stresses, and our own optimiser moves the atoms and the cell, with the stress corrected for the finite cutoff.", "caveats": ["Spin–orbit coupling, which is left out, may narrow or close this gap. In our tests on 266 insulators with bismuth, pooled over methods from PBE and r²SCAN to hybrids and G₀W₀, it took 0.45 eV off the gap in the median, and up to 1.7."]}, "caution": "Some of these results are doubtful; see the notes after them.", "structure": {"cell": {"a": 6.319, "b": 7.46, "c": 10.475}, "sites": [["Bi", "4a", 0.1025, 0.1576, 0.2628], ["Cu", "4a", -0.0147, 0.5588, 0.5526], ["Cu", "4a", 0.0094, 0.2126, 0.6039], ["Cu", "4a", 0.1124, 0.3886, 0.9232], ["S", "4a", 0.1173, 0.8119, 0.4274], ["S", "4a", 0.1358, 0.8331, 0.072], ["S", "4a", 0.1495, 0.5465, 0.743]], "relaxed_in": "PBEsol", "starting_structure": "a measured one from the Crystallography Open Database", "before_relaxation": {"space_group": "P2_12_12_1", "cell": {"a": 6.716, "b": 7.723, "c": 10.395}, "sites": [["Bi", "4a", 0.1286, 0.1972, 0.256], ["Cu", "4a", 0.0263, 0.5573, 0.5356], ["Cu", "4a", 0.0784, 0.1904, 0.6047], ["Cu", "4a", 0.1376, 0.3518, 0.9017], ["S", "4a", 0.0862, 0.8214, 0.4305], ["S", "4a", 0.0922, 0.8177, 0.0633], ["S", "4a", 0.1092, 0.5542, 0.7462]]}}, "values": {"volume_Å3_per_atom": 17.63, "density_g_per_cm3": 6.67, "formation_energy_eV_per_atom": -0.233, "band_gap_eV": 0.44, "least_direct_gap_eV": 0.8, "magnetic_order": "none"}, "measured": ["Measured at an unlisted temperature: a = 6.716 Å, b = 7.723 Å and c = 10.395 Å (Kocman and Nuffield, Acta Crystallographica B, 1973; COD 9007578). The relaxed volume is 8.4% smaller. In the measured cell, the relaxed fractional coordinates put every atom within 0.50 Å of its measured place."], "notes_on_the_results": {"notes": ["Relaxed BiCu₃S₃: space group P2_12_12_1, 28 atoms in the primitive cell, 17.63 Å³ per atom, 6.67 g/cm³", "Neighbours: Bi has 6 S (3 at 2.64 to 2.72 and 3 at 3.10 to 3.24 Å) and 1 Cu at 3.08 Å [1 more S at 3.64 Å]. Cu1 has 4 S at 2.25 to 2.53 Å and 3 Cu (1 at 2.55, 1 at 2.64 and 1 at 2.91 Å) [CuS₄, with angles of 91 to 130°]. Cu2 has 4 S (3 at 2.25 to 2.29 and 1 at 3.02 Å), 2 Cu at 2.55 and 2.64 Å and 1 Bi at 3.08 Å [CuS₄, with angles of 85 to 128°; 1 more S at 3.58 Å]. Cu3 has 3 S (1 at 2.21, 1 at 2.24 and 1 at 2.27 Å) and 3 Cu (2 at 2.55 and 1 at 2.91 Å). S1 has 4 Cu at 2.21 to 2.53 Å and 2 Bi at 2.69 and 3.10 Å. S2 has 3 Cu (1 at 2.25, 1 at 2.26 and 1 at 2.29 Å) and 2 Bi at 2.64 and 3.15 Å. S3 has 4 Cu (3 at 2.24 to 2.26 and 1 at 3.02 Å) and 2 Bi at 2.72 and 3.24 Å. The shortest Bi–Bi distance is 3.96 Å.", "DFT ends in this structure from the starting structure. From a learned potential's guess it ends in another form, which isn't clearly lower.", "Formation energy: −0.233 eV per atom, from rhombohedral Bi (space group R-3m), fcc Cu (space group Fm-3m) and orthorhombic S₈ (space group Fddd).", "Magnetism: no moments survive from a start with parallel spins.", "Band gap (PBEsol): 0.44 eV, indirect, from Γ to a point near k = (0.5, 0.11, 0.5). The least direct gap is 0.80 eV, at a point near k = (0, 0.27, 0). Spin–orbit coupling, which is left out, may narrow or close this gap. In our tests on 266 insulators with bismuth, pooled over methods from PBE and r²SCAN to hybrids and G₀W₀, it took 0.45 eV off the gap in the median, and up to 1.7. Here k is in the reciprocal axes of the conventional cell."]}, "run_times": {"this_calculation": ["The learned potential PET-MAD, first guess at the structure, which DFT may not use (28 atoms): 15 s on 4 vCPUs (Intel Xeon).", "VASP, PBEsol single point, 7 runs (28 atoms): from 1.9 min (54 k-points) to 3.8 min (64 k-points) on 32 vCPUs, summing to 18 min.", "The learned potential PET-OMat, finite-difference Hessian to precondition DFT's relaxation, 3 runs (28 atoms): 16 to 17 s each on 4 vCPUs (AMD EPYC), summing to 50 s.", "VASP, PBEsol relaxation, 3 runs (28 atoms): from 7.3 min (24 k-points, 5 steps) to 16 min (24 k-points, 10 steps) on 32 vCPUs, summing to 33 min.", "VASP, PBEsol single point with band energies (28 atoms, 48 k-points, bands at 139 k-points): 12 min on 32 vCPUs (Intel Xeon).", "Together these used 34 vCPU-hours."]}}